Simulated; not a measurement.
{"series": "Decomposition of Al(EtCp)(L)2 in the gas", "what_changes": "the ligand L", "about": "These values are gathered from the members' own records, and the series may have further members that aren't given here. A pair of members is compared in the methods that have both. The methods disagree on it if two put it in opposite orders, each by more than any stated margin, and it's otherwise too close to tell if one is within that margin. Signs are counted likewise. A percentage is null where the mean size is within the margin. Agreement between methods doesn't show that they're right.", "quantities": [{"quantity": "log10 of the forward rate per second of the first step of decomposition, or of a ceiling on it, at 300 °C", "methods_and_checks": ["Single points in Gaussian bases in the DFT code, on PBE0-D3(BJ) structures, for the single steps that a search with the learned potential OrbMol-v2 found likeliest. Saddles have transition-state theory's rates, and bonds that break without one a ceiling, from rejoining at every collision. The rates are for 10 Pa of the vapour in 100 Pa of N2, and are forward ones alone, so less is lost where the products rejoin. Surfaces, chains and routes of several steps aren't counted, and can be far faster. Against 5 measured rates of silanes' and aluminium alkyls' eliminations at high pressure, the rates were off by a mean factor of 18.1 in ωB97M-V, 19.8 in PBE0-D3(BJ) and 86.0 in r²SCAN-D4. As free-energy barriers, in ωB97M-V, 8 differences between them of over 0.2 eV (0.68 on average) were 29% off, and 100% had the right sign. So ωB97M-V missed our pass mark (tenfold, with differences under 50% off and 85% right in sign). No transition metal's rate was checked, nor the slowing at low pressure."], "members": [{"member": "Al(C2H5)2(EtCp)", "note": "In ωB97M-V at 300 °C the fastest is Al(C2H5)2(EtCp) → AlH(C2H5)(EtCp) + C2H4, which has the rate of its saddle. It's for single molecules, with no oligomer counted.", "ωB97M-V": -2.2, "PBE0-D3(BJ)": -1.4, "r²SCAN-D4": -0.2, "ωB97M(2)": -2.4, "CCSD(T)": -2.1}, {"member": "Al(CH3CH(CH2)CH3)2(EtCp)", "note": "In ωB97M-V at 300 °C the fastest is Al(CH3CH(CH2)CH3)2(EtCp) → AlH(CH3CH(CH2)CH3)(EtCp) + CH3C(CH2)CH3, which has the rate of its saddle. It's for single molecules, with no oligomer counted.", "ωB97M-V": 0.0, "PBE0-D3(BJ)": 0.9, "r²SCAN-D4": 2.1, "ωB97M(2)": -0.1, "CCSD(T)": 0.0}, {"member": "Al(EtCp)(CH3)2", "note": "In ωB97M-V at 300 °C the fastest is Al(EtCp)(CH3)2 → AlH(CH3)2 + cyclo[C(CHCH3)CHCHCHCH], which has only a ceiling. It's for single molecules, with no oligomer counted.", "ωB97M-V": -3.1, "PBE0-D3(BJ)": -2.1, "r²SCAN-D4": -0.8, "ωB97M(2)": -2.9, "CCSD(T)": -2.3}, {"member": "Al(EtCp)Cl2", "note": "In ωB97M-V at 300 °C the fastest is Al(EtCp)Cl2 → AlHCl2 + cyclo[C(CHCH3)CHCHCHCH], which has only a ceiling. It's for single molecules, with no oligomer counted.", "ωB97M-V": -5.4, "PBE0-D3(BJ)": -4.1, "r²SCAN-D4": -2.5, "ωB97M(2)": -4.9, "CCSD(T)": -4.5}, {"member": "Al(EtCp)I2", "note": "In ωB97M-V at 300 °C the fastest is Al(EtCp)I2 → AlHI2 + cyclo[C(CHCH3)CHCHCHCH], which has only a ceiling. It's for single molecules, with no oligomer counted. Its own record has doubts.", "ωB97M-V": -5.0, "PBE0-D3(BJ)": -3.7, "r²SCAN-D4": -2.0, "ωB97M(2)": -4.5, "CCSD(T)": -4.2}, {"member": "Al(N(CH3)2)2(EtCp)", "note": "In ωB97M-V at 300 °C the fastest is Al(N(CH3)2)2(EtCp) → Al(cyclo[C(CH2CH2)CHCHCHCH])(N(CH3)2) + HN(CH3)2, which has only a ceiling. It's for single molecules, with no oligomer counted.", "ωB97M-V": -1.9, "PBE0-D3(BJ)": -0.3, "r²SCAN-D4": -0.3, "ωB97M(2)": -1.6, "CCSD(T)": -1.4}, {"member": "AlH2(EtCp)", "note": "In ωB97M-V at 300 °C the fastest is AlH2(EtCp) → AlH + cyclo[C(CH2CH3)CHCH2CHCH], which has only a ceiling. It's for single molecules, with no oligomer counted.", "ωB97M-V": -6.0, "PBE0-D3(BJ)": -4.4, "r²SCAN-D4": -3.5, "ωB97M(2)": -5.6, "CCSD(T)": -5.0}], "agreement": {"margin": 0.5, "all methods": {"on_each_member's_sign": {"agree": 4, "disagree": 0, "too_close_to_tell": 3}, "on_each_pair's_order": {"agree": 16, "disagree": 0, "too_close_to_tell": 5}}, "PBE0-D3(BJ) against ωB97M-V": {"on_each_member's_sign": {"agree": 5, "disagree": 0, "too_close_to_tell": 2}, "on_each_pair's_order": {"agree": 18, "disagree": 0, "too_close_to_tell": 3}, "mean_difference": 1.21, "mean_absolute_difference_as_percent_of_the_mean_size": 36.0, "mean_absolute_difference_in_changes_between_members_as_percent_of_their_mean_size": 14.7}, "r²SCAN-D4 against ωB97M-V": {"on_each_member's_sign": {"agree": 4, "disagree": 0, "too_close_to_tell": 3}, "on_each_pair's_order": {"agree": 18, "disagree": 0, "too_close_to_tell": 3}, "mean_difference": 2.34, "mean_absolute_difference_as_percent_of_the_mean_size": 69.5, "mean_absolute_difference_in_changes_between_members_as_percent_of_their_mean_size": 23.0}, "ωB97M(2) against ωB97M-V": {"on_each_member's_sign": {"agree": 6, "disagree": 0, "too_close_to_tell": 1}, "on_each_pair's_order": {"agree": 18, "disagree": 0, "too_close_to_tell": 3}, "mean_difference": 0.229, "mean_absolute_difference_as_percent_of_the_mean_size": 9.3, "mean_absolute_difference_in_changes_between_members_as_percent_of_their_mean_size": 12.6}, "CCSD(T) against ωB97M-V": {"on_each_member's_sign": {"agree": 6, "disagree": 0, "too_close_to_tell": 1}, "on_each_pair's_order": {"agree": 17, "disagree": 0, "too_close_to_tell": 4}, "mean_difference": 0.586, "mean_absolute_difference_as_percent_of_the_mean_size": 17.4, "mean_absolute_difference_in_changes_between_members_as_percent_of_their_mean_size": 17.6}}}]}